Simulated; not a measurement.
{"material": "amorphous B₀.₉Dy₀.₁O₁.₅ on 4H-SiC", "family": "amorphous insulators on GaN and silicon carbide", "design": {"channel": "4H-SiC", "host": "B", "guest": "Dy", "share": 0.1, "nitrogen": 0}, "what": "one periodic stack of amorphous B₀.₉Dy₀.₁O₁.₅ and 4H-SiC(0001), with two interfaces", "formula": "Dy5B43C120H24O84Si120", "method": "Quenched from the melt with the learned potential PET-MAD, and partly relaxed in r²SCAN (our DFT code) with the channel's inner planes held. The barriers use this stack's line-up, HSE06 edges for the channel, and dielectric-dependent PBE0 edges for the vibrating glass. The channel is two mirrored halves, whose backs are capped with hydrogen and face each other across a gap.", "check_against_measurements": {"summary": "Barriers for holes were compared with 18 photoemission values from three groups, mostly of simple oxides on GaN. A change of insulator within one group's values was 0.63 eV off, against 1.03 eV for predicting no change, but among the metal oxides alone it was hardly better than predicting no change. Barriers for electrons failed the same check (1.6 eV off, no better than no change), and oxynitrides, the interface's own dipole and the other properties are unchecked.", "properties": {"barrier for holes": {"bar": "missed, with an error in a change of 0.63 eV, where 0.5 was allowed and predicting no change gives 1.03", "least_change_taken_as_resolved": "0.65 eV"}}, "failed": {"barrier for electrons": "an error in a change of 1.63 eV, against a bar of 0.50 and 1.60 for predicting no change"}}, "known_limit": "Against 12 measured cases on GaN and SiC, ten of this method's conduction edges were within about 0.8 eV, as often high as low. MgO's was about 3 eV too low, and that of an oxide of Al and Ti 1.5 eV too high. So a change in the barrier for electrons between insulators was no better than predicting none. Where our DFT code holds a lanthanide's 4f shell in the core, it uses pslibrary's PAW files with an added f projector. That projector was set by agreement with VASP, so a repeat in VASP isn't wholly independent.", "caveats": ["The learned potential treated Dy as Y. DFT has Dy with its 4f shell in the core, so the edges leave out any 4f levels.", "By our own rule, a cell is partly crystallised if its cations' strongest Bragg peak is over half a perfect crystal's. Glassy ones have 0.15 to 0.4 of it, and some lie between.", "The hybrid's gaps of these glasses can miss those of real films by about 2 eV either way. Silica's is 9.9 eV against a measured 8.9 (Afanas'ev and Stesmans, 2000), and MgO's barriers on GaN are 2.3 eV for holes and 0.1 for electrons, against a measured 1.2 and 2.8 (Supardan and colleagues, 2019)."], "quench_ps": 13.8, "partly_crystallised": false, "strongest_bragg_peak_of_the_cations": 0.193, "barriers_ev": {"electrons": 3.606, "holes": 2.511}, "r2scan_gap_at_one_k_point_ev": 2.795, "largest_force_left_ev_angstrom": 0.222, "structure_from_learned_potential": {"lattice_angstrom": [[9.228, 5.328, 0.0], [-9.228, 5.328, 0.0], [0.0, 0.0, 47.477]], "sites_fractional": [["Si", 0.0051, 0.5081, 0.5783], ["Si", 0.1637, 0.8295, 0.5773], ["Si", 0.9999, 0.0019, 0.5784], ["Si", 0.1698, 0.3408, 0.5793], ["Si", 0.3402, 0.6714, 0.5757], ["Si", 0.333, 0.1672, 0.5767], ["Si", 0.4984, 0.4953, 0.5773], ["Si", 0.6652, 0.8381, 0.5743], ["Si", 0.4958, 0.9962, 0.5759], ["Si", 0.6662, 0.333, 0.5764], ["Si", 0.8287, 0.6676, 0.5785], ["Si", 0.8375, 0.1723, 0.5782], ["C", 0.1705, 0.6684, 0.5635], ["C", 0.3298, 0.9987, 0.5642], ["C", 0.1661, 0.1695, 0.5652], ["C", 0.3355, 0.5024, 0.5638], ["C", 0.5002, 0.8358, 0.5613], ["C", 0.5002, 0.3312, 0.5631], ["C", 0.6649, 0.6678, 0.5644], ["C", 0.8361, 0.0046, 0.5643], ["C", 0.6667, 0.1655, 0.5648], ["C", 0.8341, 0.5026, 0.5651], ["C", 0.9978, 0.8335, 0.5651], ["C", 0.0015, 0.3387, 0.565], ["Si", 0.1673, 0.6666, 0.524], ["Si", 0.3323, 0.9995, 0.5242], ["Si", 0.1663, 0.1673, 0.5249], ["Si", 0.3334, 0.5002, 0.5243], ["Si", 0.4996, 0.8334, 0.5228], ["Si", 0.4998, 0.3328, 0.5239], ["Si", 0.6662, 0.6665, 0.5243], ["Si", 0.8344, 0.0015, 0.5242], ["Si", 0.6669, 0.1664, 0.5244], ["Si", 0.8337, 0.5007, 0.5247], ["Si", 0.9993, 0.8333, 0.5247], ["Si", 0.0005, 0.3347, 0.5249], ["C", 0.1667, 0.5, 0.511], ["C", 0.3333, 0.8333, 0.511], ["C", 0.1667, 1.0, 0.511], ["C", 0.3333, 0.3333, 0.511], ["C", 0.5, 0.6667, 0.511], ["C", 0.5, 0.1667, 0.511], ["C", 0.6667, 0.5, 0.511], ["C", 0.8333, 0.8333, 0.511], ["C", 0.6667, 1.0, 0.511], ["C", 0.8333, 0.3333, 0.511], ["C", 0.0, 0.6667, 0.511], ["C", 0.0, 0.1667, 0.511], ["Si", 0.1667, 0.5, 0.4711], ["Si", 0.3333, 0.8333, 0.4711], ["Si", 0.1667, 1.0, 0.4711], ["Si", 0.3333, 0.3333, 0.4711], ["Si", 0.5, 0.6667, 0.4711], ["Si", 0.5, 0.1667, 0.4711], ["Si", 0.6667, 0.5, 0.4711], ["Si", 0.8333, 0.8333, 0.4711], ["Si", 0.6667, 1.0, 0.4711], ["Si", 0.8333, 0.3333, 0.4711], ["Si", 0.0, 0.6667, 0.4711], ["Si", 0.0, 0.1667, 0.4711], ["C", 0.1667, 0.6667, 0.4579], ["C", 0.3333, 0.0, 0.4579], ["C", 0.1667, 0.1667, 0.4579], ["C", 0.3333, 0.5, 0.4579], ["C", 0.5, 0.8333, 0.4579], ["C", 0.5, 0.3333, 0.4579], ["C", 0.6667, 0.6667, 0.4579], ["C", 0.8333, 0.0, 0.4579], ["C", 0.6667, 0.1667, 0.4579], ["C", 0.8333, 0.5, 0.4579], ["C", 0.0, 0.8333, 0.4579], ["C", 0.0, 0.3333, 0.4579], ["Si", 0.1667, 0.6667, 0.4181], ["Si", 0.3333, 0.0, 0.4181], ["Si", 0.1667, 0.1667, 0.4181], ["Si", 0.3333, 0.5, 0.4181], ["Si", 0.5, 0.8333, 0.4181], ["Si", 0.5, 0.3333, 0.4181], ["Si", 0.6667, 0.6667, 0.4181], ["Si", 0.8333, 0.0, 0.4181], ["Si", 0.6667, 0.1667, 0.4181], ["Si", 0.8333, 0.5, 0.4181], ["Si", 0.0, 0.8333, 0.4181], ["Si", 0.0, 0.3333, 0.4181], ["C", 1.0, 0.5, 0.405], ["C", 0.1667, 0.8333, 0.405], ["C", 0.0, 0.0, 0.405], ["C", 0.1667, 0.3333, 0.405], ["C", 0.3333, 0.6667, 0.405], ["C", 0.3333, 0.1667, 0.405], ["C", 0.5, 0.5, 0.405], ["C", 0.6667, 0.8333, 0.405], ["C", 0.5, 1.0, 0.405], ["C", 0.6667, 0.3333, 0.405], ["C", 0.8333, 0.6667, 0.405], ["C", 0.8333, 0.1667, 0.405], ["Si", 1.0, 0.5, 0.3651], ["Si", 0.1667, 0.8333, 0.3651], ["Si", 0.0, 0.0, 0.3651], ["Si", 0.1667, 0.3333, 0.3651], ["Si", 0.3333, 0.6667, 0.3651], ["Si", 0.3333, 0.1667, 0.3651], ["Si", 0.5, 0.5, 0.3651], ["Si", 0.6667, 0.8333, 0.3651], ["Si", 0.5, 1.0, 0.3651], ["Si", 0.6667, 0.3333, 0.3651], ["Si", 0.8333, 0.6667, 0.3651], ["Si", 0.8333, 0.1667, 0.3651], ["C", 0.1667, 0.6667, 0.3518], ["C", 0.3333, 0.0, 0.3518], ["C", 0.1667, 0.1667, 0.3518], ["C", 0.3333, 0.5, 0.3518], ["C", 0.5, 0.8333, 0.3518], ["C", 0.5, 0.3333, 0.3518], ["C", 0.6667, 0.6667, 0.3518], ["C", 0.8333, 0.0, 0.3518], ["C", 0.6667, 0.1667, 0.3518], ["C", 0.8333, 0.5, 0.3518], ["C", 0.0, 0.8333, 0.3518], ["C", 0.0, 0.3333, 0.3518], ["H", 0.1667, 0.6667, 0.3293], ["H", 0.3333, 0.0, 0.3293], ["H", 0.1667, 0.1667, 0.3293], ["H", 0.3333, 0.5, 0.3293], ["H", 0.5, 0.8333, 0.3293], ["H", 0.5, 0.3333, 0.3293], ["H", 0.6667, 0.6667, 0.3293], ["H", 0.8333, 0.0, 0.3293], ["H", 0.6667, 0.1667, 0.3293], ["H", 0.8333, 0.5, 0.3293], ["H", 0.0, 0.8333, 0.3293], ["H", 0.0, 0.3333, 0.3293], ["Si", 0.9945, 0.4988, 0.9987], ["Si", 0.1617, 0.8388, 0.9987], ["Si", 0.0028, 0.9995, 0.0018], ["Si", 0.171, 0.3334, 0.0001], ["Si", 0.3385, 0.6771, 0.9984], ["Si", 0.3354, 0.1738, 0.0013], ["Si", 0.508, 0.5071, 0.9999], ["Si", 0.6718, 0.8418, 0.0011], ["Si", 0.4989, 0.9994, 0.0008], ["Si", 0.674, 0.3364, 0.9996], ["Si", 0.8282, 0.666, 0.0005], ["Si", 0.8356, 0.1635, 0.001], ["C", 0.1659, 0.6697, 0.0104], ["C", 0.3324, 0.0029, 0.0124], ["C", 0.1679, 0.1683, 0.0146], ["C", 0.3366, 0.5056, 0.0112], ["C", 0.5023, 0.8363, 0.014], ["C", 0.5057, 0.3377, 0.0128], ["C", 0.6674, 0.673, 0.014], ["C", 0.8382, 0.0019, 0.0147], ["C", 0.668, 0.1666, 0.0128], ["C", 0.834, 0.5026, 0.014], ["C", 0.9969, 0.8309, 0.0138], ["C", 0.0025, 0.3347, 0.012], ["Si", 0.1662, 0.6673, 0.052], ["Si", 0.3328, 0.0002, 0.0528], ["Si", 0.1666, 0.1669, 0.0537], ["Si", 0.3342, 0.5016, 0.0523], ["Si", 0.5003, 0.8334, 0.0534], ["Si", 0.5015, 0.3343, 0.0529], ["Si", 0.6667, 0.6678, 0.0534], ["Si", 0.8342, 0.0001, 0.0538], ["Si", 0.6667, 0.1667, 0.0529], ["Si", 0.8335, 0.5006, 0.0532], ["Si", 0.9993, 0.8323, 0.0533], ["Si", 0.0005, 0.3336, 0.0526], ["C", 0.1667, 0.5, 0.0662], ["C", 0.3333, 0.8333, 0.0662], ["C", 0.1667, 1.0, 0.0662], ["C", 0.3333, 0.3333, 0.0662], ["C", 0.5, 0.6667, 0.0662], ["C", 0.5, 0.1667, 0.0662], ["C", 0.6667, 0.5, 0.0662], ["C", 0.8333, 0.8333, 0.0662], ["C", 0.6667, 1.0, 0.0662], ["C", 0.8333, 0.3333, 0.0662], ["C", 0.0, 0.6667, 0.0662], ["C", 0.0, 0.1667, 0.0662], ["Si", 0.1667, 0.5, 0.1061], ["Si", 0.3333, 0.8333, 0.1061], ["Si", 0.1667, 1.0, 0.1061], ["Si", 0.3333, 0.3333, 0.1061], ["Si", 0.5, 0.6667, 0.1061], ["Si", 0.5, 0.1667, 0.1061], ["Si", 0.6667, 0.5, 0.1061], ["Si", 0.8333, 0.8333, 0.1061], ["Si", 0.6667, 1.0, 0.1061], ["Si", 0.8333, 0.3333, 0.1061], ["Si", 0.0, 0.6667, 0.1061], ["Si", 0.0, 0.1667, 0.1061], ["C", 0.1667, 0.6667, 0.1194], ["C", 0.3333, 0.0, 0.1194], ["C", 0.1667, 0.1667, 0.1194], ["C", 0.3333, 0.5, 0.1194], ["C", 0.5, 0.8333, 0.1194], ["C", 0.5, 0.3333, 0.1194], ["C", 0.6667, 0.6667, 0.1194], ["C", 0.8333, 0.0, 0.1194], ["C", 0.6667, 0.1667, 0.1194], ["C", 0.8333, 0.5, 0.1194], ["C", 0.0, 0.8333, 0.1194], ["C", 0.0, 0.3333, 0.1194], ["Si", 0.1667, 0.6667, 0.1591], ["Si", 0.3333, 0.0, 0.1591], ["Si", 0.1667, 0.1667, 0.1591], ["Si", 0.3333, 0.5, 0.1591], ["Si", 0.5, 0.8333, 0.1591], ["Si", 0.5, 0.3333, 0.1591], ["Si", 0.6667, 0.6667, 0.1591], ["Si", 0.8333, 0.0, 0.1591], ["Si", 0.6667, 0.1667, 0.1591], ["Si", 0.8333, 0.5, 0.1591], ["Si", 0.0, 0.8333, 0.1591], ["Si", 0.0, 0.3333, 0.1591], ["C", 1.0, 0.5, 0.1722], ["C", 0.1667, 0.8333, 0.1722], ["C", 0.0, 0.0, 0.1722], ["C", 0.1667, 0.3333, 0.1722], ["C", 0.3333, 0.6667, 0.1722], ["C", 0.3333, 0.1667, 0.1722], ["C", 0.5, 0.5, 0.1722], ["C", 0.6667, 0.8333, 0.1722], ["C", 0.5, 1.0, 0.1722], ["C", 0.6667, 0.3333, 0.1722], ["C", 0.8333, 0.6667, 0.1722], ["C", 0.8333, 0.1667, 0.1722], ["Si", 1.0, 0.5, 0.2121], ["Si", 0.1667, 0.8333, 0.2121], ["Si", 0.0, 0.0, 0.2121], ["Si", 0.1667, 0.3333, 0.2121], ["Si", 0.3333, 0.6667, 0.2121], ["Si", 0.3333, 0.1667, 0.2121], ["Si", 0.5, 0.5, 0.2121], ["Si", 0.6667, 0.8333, 0.2121], ["Si", 0.5, 1.0, 0.2121], ["Si", 0.6667, 0.3333, 0.2121], ["Si", 0.8333, 0.6667, 0.2121], ["Si", 0.8333, 0.1667, 0.2121], ["C", 0.1667, 0.6667, 0.2254], ["C", 0.3333, 0.0, 0.2254], ["C", 0.1667, 0.1667, 0.2254], ["C", 0.3333, 0.5, 0.2254], ["C", 0.5, 0.8333, 0.2254], ["C", 0.5, 0.3333, 0.2254], ["C", 0.6667, 0.6667, 0.2254], ["C", 0.8333, 0.0, 0.2254], ["C", 0.6667, 0.1667, 0.2254], ["C", 0.8333, 0.5, 0.2254], ["C", 0.0, 0.8333, 0.2254], ["C", 0.0, 0.3333, 0.2254], ["H", 0.1667, 0.6667, 0.248], ["H", 0.3333, 0.0, 0.248], ["H", 0.1667, 0.1667, 0.248], ["H", 0.3333, 0.5, 0.248], ["H", 0.5, 0.8333, 0.248], ["H", 0.5, 0.3333, 0.248], ["H", 0.6667, 0.6667, 0.248], ["H", 0.8333, 0.0, 0.248], ["H", 0.6667, 0.1667, 0.248], ["H", 0.8333, 0.5, 0.248], ["H", 0.0, 0.8333, 0.248], ["H", 0.0, 0.3333, 0.248], ["O", 0.4221, 0.3167, 0.7288], ["B", 0.9498, 0.0012, 0.6397], ["B", 0.7279, 0.633, 0.6363], ["O", 0.3758, 0.7009, 0.6108], ["B", 0.6184, 0.243, 0.6337], ["B", 0.1883, 0.7079, 0.767], ["O", 0.0427, 0.2807, 0.7439], ["O", 0.2675, 0.7743, 0.6964], ["O", 0.2979, 0.2466, 0.6547], ["B", 0.7474, 0.0058, 0.953], ["B", 0.5142, 0.0322, 0.7362], ["O", 0.7343, 0.536, 0.766], ["O", 0.0238, 0.1269, 0.9006], ["O", 0.4822, 0.964, 0.6101], ["O", 0.2566, 0.2449, 0.9238], ["O", 0.2962, 0.7832, 0.7476], ["O", 0.1336, 0.851, 0.7253], ["O", 0.4935, 0.4716, 0.6105], ["O", 0.6857, 0.8727, 0.9664], ["B", 0.0924, 0.9434, 0.9517], ["B", 0.1541, 0.5367, 0.8089], ["O", 0.9019, 0.0088, 0.7942], ["B", 0.5306, 0.1112, 0.8749], ["B", 0.6741, 0.8374, 0.6389], ["O", 0.0126, 0.4802, 0.8149], ["O", 0.2861, 0.9356, 0.6613], ["O", 0.0237, 0.5414, 0.6127], ["Dy", 0.4866, 0.3793, 0.9028], ["B", 0.335, 0.455, 0.8134], ["O", 0.4833, 0.065, 0.8481], ["B", 0.9227, 0.1623, 0.7353], ["O", 0.7321, 0.3386, 0.7407], ["O", 0.6067, 0.048, 0.8876], ["O", 0.7258, 0.017, 0.9248], ["B", 0.9483, 0.3399, 0.8271], ["O", 0.3935, 0.0058, 0.7205], ["B", 0.9828, 0.1318, 0.8097], ["O", 0.3591, 0.7156, 0.9641], ["O", 0.8279, 0.1353, 0.9668], ["O", 0.8011, 0.6541, 0.9662], ["B", 0.7055, 0.5624, 0.6852], ["O", 0.8581, 0.1872, 0.6125], ["Dy", 0.3601, 0.5107, 0.6392], ["B", 0.6235, 0.7154, 0.7137], ["B", 0.2663, 0.8502, 0.7223], ["O", 0.9941, 0.9988, 0.6128], ["O", 0.5361, 0.5185, 0.9658], ["B", 0.0285, 0.7676, 0.7439], ["O", 0.1343, 0.4459, 0.8927], ["O", 0.4979, 0.2152, 0.6494], ["O", 0.0478, 0.0582, 0.6614], ["O", 0.0938, 0.1379, 0.8253], ["O", 0.6462, 0.6708, 0.7424], ["O", 0.5402, 0.0733, 0.7629], ["O", 0.6052, 0.0037, 0.7196], ["B", 0.1765, 0.1581, 0.6707], ["B", 0.7322, 0.9902, 0.719], ["O", 0.389, 0.4987, 0.8842], ["O", 0.4269, 0.5306, 0.7933], ["B", 0.2609, 0.4746, 0.8877], ["O", 0.8213, 0.0398, 0.7496], ["O", 0.128, 0.6776, 0.6543], ["O", 0.3184, 0.506, 0.6823], ["B", 0.3738, 0.2045, 0.6372], ["O", 0.3271, 0.194, 0.9669], ["B", 0.7601, 0.6511, 0.7495], ["O", 0.4136, 0.0855, 0.8024], ["O", 0.1476, 0.8637, 0.9645], ["O", 0.9467, 0.2368, 0.8088], ["B", 0.1011, 0.395, 0.7242], ["B", 0.1196, 0.1116, 0.9144], ["O", 0.74, 0.5516, 0.6574], ["O", 0.0208, 0.3946, 0.7024], ["O", 0.1828, 0.3641, 0.6126], ["B", 0.5196, 0.1548, 0.783], ["O", 0.8162, 0.6648, 0.613], ["B", 0.5936, 0.9746, 0.9117], ["O", 0.6846, 0.1732, 0.6451], ["B", 0.238, 0.1988, 0.8301], ["B", 0.3429, 0.5662, 0.7074], ["O", 0.3355, 0.1579, 0.6109], ["B", 0.4983, 0.8466, 0.6195], ["B", 0.6901, 0.3944, 0.763], ["O", 0.6405, 0.6924, 0.6409], ["O", 0.1896, 0.3198, 0.9657], ["B", 0.2196, 0.7978, 0.6705], ["O", 0.6995, 0.3428, 0.9655], ["O", 0.9201, 0.2534, 0.6613], ["O", 0.2285, 0.6439, 0.7881], ["O", 0.6412, 0.8606, 0.608], ["O", 0.8896, 0.3056, 0.8524], ["O", 0.1931, 0.1779, 0.6999], ["O", 0.6059, 0.3013, 0.7839], ["B", 0.2579, 0.2553, 0.953], ["O", 0.8302, 0.3465, 0.9242], ["O", 0.1484, 0.8023, 0.6114], ["B", 0.8287, 0.2076, 0.6395], ["O", 0.7191, 0.8681, 0.7085], ["O", 0.4667, 0.8657, 0.923], ["O", 0.2295, 0.4849, 0.8235], ["O", 0.4878, 0.9776, 0.9663], ["O", 0.8963, 0.757, 0.7419], ["O", 0.3387, 0.3399, 0.8261], ["B", 0.7843, 0.9707, 0.7774], ["B", 0.099, 0.6748, 0.6262], ["O", 0.8097, 0.9447, 0.648], ["O", 0.7669, 0.2942, 0.6935], ["Dy", 0.9094, 0.2526, 0.8944], ["O", 0.6351, 0.6318, 0.6918], ["O", 0.6481, 0.877, 0.7817], ["O", 0.5425, 0.85, 0.6486], ["O", 0.118, 0.9869, 0.9244], ["O", 0.0144, 0.993, 0.9673], ["O", 0.9625, 0.4753, 0.965], ["O", 0.2901, 0.1139, 0.8416], ["O", 0.0557, 0.6946, 0.7653], ["Dy", 0.4979, 0.0083, 0.676], ["B", 0.8312, 0.3879, 0.9501], ["O", 0.6657, 0.5471, 0.924], ["B", 0.7515, 0.3805, 0.7131], ["B", 0.6713, 0.5755, 0.9511], ["B", 0.3971, 0.0933, 0.831], ["O", 0.746, 0.5013, 0.7063], ["O", 0.6649, 0.327, 0.6109], ["Dy", 0.4609, 0.6921, 0.765], ["B", 0.4354, 0.8493, 0.9511], ["B", 0.8934, 0.2808, 0.6896], ["O", 0.2398, 0.5039, 0.7295], ["B", 0.3137, 0.2509, 0.7142], ["O", 0.5195, 0.2147, 0.8883], ["O", 0.4703, 0.6843, 0.7168], ["O", 0.8631, 0.1355, 0.7085]]}, "structure_after_r2scan": {"lattice_angstrom": [[9.228, 5.328, 0.0], [-9.228, 5.328, 0.0], [0.0, 0.0, 47.477]], "sites_fractional": [["Si", 0.0024, 0.5042, 0.5774], ["Si", 0.162, 0.8262, 0.5775], ["Si", 0.9987, 0.9997, 0.5787], ["Si", 0.1672, 0.3374, 0.579], ["Si", 0.3379, 0.6689, 0.5754], ["Si", 0.3322, 0.1644, 0.5761], ["Si", 0.4958, 0.4928, 0.5773], ["Si", 0.664, 0.8347, 0.5742], ["Si", 0.4956, 0.9947, 0.5764], ["Si", 0.6653, 0.3319, 0.5765], ["Si", 0.8276, 0.6653, 0.5783], ["Si", 0.8353, 0.1699, 0.578], ["C", 0.1689, 0.6662, 0.5633], ["C", 0.329, 0.9954, 0.5643], ["C", 0.165, 0.1669, 0.5652], ["C", 0.3334, 0.5002, 0.5637], ["C", 0.4993, 0.8342, 0.5615], ["C", 0.4994, 0.3299, 0.5632], ["C", 0.6634, 0.6652, 0.5643], ["C", 0.8347, 0.0023, 0.5645], ["C", 0.6651, 0.1642, 0.5648], ["C", 0.8323, 0.5007, 0.5648], ["C", 0.997, 0.8319, 0.5653], ["C", 0.9994, 0.3355, 0.5647], ["Si", 0.1672, 0.6664, 0.524], ["Si", 0.3322, 0.9986, 0.5243], ["Si", 0.166, 0.1668, 0.5249], ["Si", 0.3331, 0.4999, 0.5243], ["Si", 0.4994, 0.8333, 0.523], ["Si", 0.4998, 0.3327, 0.5239], ["Si", 0.6659, 0.6659, 0.5243], ["Si", 0.8343, 0.0011, 0.5244], ["Si", 0.6664, 0.166, 0.5245], ["Si", 0.8332, 0.5003, 0.5246], ["Si", 0.9993, 0.8331, 0.5249], ["Si", 0.0001, 0.334, 0.5247], ["C", 0.1667, 0.5, 0.511], ["C", 0.3333, 0.8333, 0.511], ["C", 0.1667, 1.0, 0.511], ["C", 0.3333, 0.3333, 0.511], ["C", 0.5, 0.6667, 0.511], ["C", 0.5, 0.1667, 0.511], ["C", 0.6667, 0.5, 0.511], ["C", 0.8333, 0.8333, 0.511], ["C", 0.6667, 1.0, 0.511], ["C", 0.8333, 0.3333, 0.511], ["C", 0.0, 0.6667, 0.511], ["C", 0.0, 0.1667, 0.511], ["Si", 0.1667, 0.5, 0.4711], ["Si", 0.3333, 0.8333, 0.4711], ["Si", 0.1667, 1.0, 0.4711], ["Si", 0.3333, 0.3333, 0.4711], ["Si", 0.5, 0.6667, 0.4711], ["Si", 0.5, 0.1667, 0.4711], ["Si", 0.6667, 0.5, 0.4711], ["Si", 0.8333, 0.8333, 0.4711], ["Si", 0.6667, 1.0, 0.4711], ["Si", 0.8333, 0.3333, 0.4711], ["Si", 0.0, 0.6667, 0.4711], ["Si", 0.0, 0.1667, 0.4711], ["C", 0.1667, 0.6667, 0.4579], ["C", 0.3333, 0.0, 0.4579], ["C", 0.1667, 0.1667, 0.4579], ["C", 0.3333, 0.5, 0.4579], ["C", 0.5, 0.8333, 0.4579], ["C", 0.5, 0.3333, 0.4579], ["C", 0.6667, 0.6667, 0.4579], ["C", 0.8333, 0.0, 0.4579], ["C", 0.6667, 0.1667, 0.4579], ["C", 0.8333, 0.5, 0.4579], ["C", 0.0, 0.8333, 0.4579], ["C", 0.0, 0.3333, 0.4579], ["Si", 0.1667, 0.6667, 0.4181], ["Si", 0.3333, 0.0, 0.4181], ["Si", 0.1667, 0.1667, 0.4181], ["Si", 0.3333, 0.5, 0.4181], ["Si", 0.5, 0.8333, 0.4181], ["Si", 0.5, 0.3333, 0.4181], ["Si", 0.6667, 0.6667, 0.4181], ["Si", 0.8333, 0.0, 0.4181], ["Si", 0.6667, 0.1667, 0.4181], ["Si", 0.8333, 0.5, 0.4181], ["Si", 0.0, 0.8333, 0.4181], ["Si", 0.0, 0.3333, 0.4181], ["C", 1.0, 0.5, 0.405], ["C", 0.1667, 0.8333, 0.405], ["C", 0.0, 0.0, 0.405], ["C", 0.1667, 0.3333, 0.405], ["C", 0.3333, 0.6667, 0.405], ["C", 0.3333, 0.1667, 0.405], ["C", 0.5, 0.5, 0.405], ["C", 0.6667, 0.8333, 0.405], ["C", 0.5, 1.0, 0.405], ["C", 0.6667, 0.3333, 0.405], ["C", 0.8333, 0.6667, 0.405], ["C", 0.8333, 0.1667, 0.405], ["Si", 1.0, 0.5, 0.3651], ["Si", 0.1667, 0.8333, 0.3651], ["Si", 0.0, 0.0, 0.3651], ["Si", 0.1667, 0.3333, 0.3651], ["Si", 0.3333, 0.6667, 0.3651], ["Si", 0.3333, 0.1667, 0.3651], ["Si", 0.5, 0.5, 0.3651], ["Si", 0.6667, 0.8333, 0.3651], ["Si", 0.5, 1.0, 0.3651], ["Si", 0.6667, 0.3333, 0.3651], ["Si", 0.8333, 0.6667, 0.3651], ["Si", 0.8333, 0.1667, 0.3651], ["C", 0.1667, 0.6667, 0.3518], ["C", 0.3333, 0.0, 0.3518], ["C", 0.1667, 0.1667, 0.3518], ["C", 0.3333, 0.5, 0.3518], ["C", 0.5, 0.8333, 0.3518], ["C", 0.5, 0.3333, 0.3518], ["C", 0.6667, 0.6667, 0.3518], ["C", 0.8333, 0.0, 0.3518], ["C", 0.6667, 0.1667, 0.3518], ["C", 0.8333, 0.5, 0.3518], ["C", 0.0, 0.8333, 0.3518], ["C", 0.0, 0.3333, 0.3518], ["H", 0.1667, 0.6667, 0.3293], ["H", 0.3333, 0.0, 0.3293], ["H", 0.1667, 0.1667, 0.3293], ["H", 0.3333, 0.5, 0.3293], ["H", 0.5, 0.8333, 0.3293], ["H", 0.5, 0.3333, 0.3293], ["H", 0.6667, 0.6667, 0.3293], ["H", 0.8333, 0.0, 0.3293], ["H", 0.6667, 0.1667, 0.3293], ["H", 0.8333, 0.5, 0.3293], ["H", 0.0, 0.8333, 0.3293], ["H", 0.0, 0.3333, 0.3293], ["Si", 0.9937, 0.497, 0.9989], ["Si", 0.161, 0.8361, 0.9989], ["Si", 0.0021, 0.9976, 0.0018], ["Si", 0.1691, 0.3315, 0.0002], ["Si", 0.3372, 0.6744, 0.9985], ["Si", 0.3347, 0.1723, 0.0013], ["Si", 0.5066, 0.5049, 0.9997], ["Si", 0.6705, 0.8391, 0.0014], ["Si", 0.4978, 0.9974, 0.0006], ["Si", 0.6728, 0.3348, 0.9998], ["Si", 0.8274, 0.6644, 0.0004], ["Si", 0.8347, 0.1619, 0.0011], ["C", 0.1652, 0.6677, 0.0105], ["C", 0.3319, 0.0015, 0.0123], ["C", 0.167, 0.1667, 0.0146], ["C", 0.3355, 0.5036, 0.0112], ["C", 0.5012, 0.8343, 0.0141], ["C", 0.5047, 0.336, 0.0128], ["C", 0.6663, 0.6708, 0.014], ["C", 0.8376, 0.0002, 0.0147], ["C", 0.6668, 0.1648, 0.0127], ["C", 0.8333, 0.5014, 0.014], ["C", 0.9962, 0.8293, 0.0139], ["C", 0.0015, 0.3332, 0.0121], ["Si", 0.1659, 0.6668, 0.052], ["Si", 0.3328, 0.0001, 0.0527], ["Si", 0.1664, 0.1665, 0.0536], ["Si", 0.334, 0.5012, 0.0523], ["Si", 0.5001, 0.833, 0.0533], ["Si", 0.5014, 0.334, 0.0528], ["Si", 0.6665, 0.6675, 0.0533], ["Si", 0.8343, 0.9998, 0.0538], ["Si", 0.6664, 0.1662, 0.0528], ["Si", 0.8334, 0.5005, 0.0531], ["Si", 0.9989, 0.8318, 0.0533], ["Si", 0.0003, 0.3332, 0.0526], ["C", 0.1667, 0.5, 0.0662], ["C", 0.3333, 0.8333, 0.0662], ["C", 0.1667, 1.0, 0.0662], ["C", 0.3333, 0.3333, 0.0662], ["C", 0.5, 0.6667, 0.0662], ["C", 0.5, 0.1667, 0.0662], ["C", 0.6667, 0.5, 0.0662], ["C", 0.8333, 0.8333, 0.0662], ["C", 0.6667, 1.0, 0.0662], ["C", 0.8333, 0.3333, 0.0662], ["C", 0.0, 0.6667, 0.0662], ["C", 0.0, 0.1667, 0.0662], ["Si", 0.1667, 0.5, 0.1061], ["Si", 0.3333, 0.8333, 0.1061], ["Si", 0.1667, 1.0, 0.1061], ["Si", 0.3333, 0.3333, 0.1061], ["Si", 0.5, 0.6667, 0.1061], ["Si", 0.5, 0.1667, 0.1061], ["Si", 0.6667, 0.5, 0.1061], ["Si", 0.8333, 0.8333, 0.1061], ["Si", 0.6667, 1.0, 0.1061], ["Si", 0.8333, 0.3333, 0.1061], ["Si", 0.0, 0.6667, 0.1061], ["Si", 0.0, 0.1667, 0.1061], ["C", 0.1667, 0.6667, 0.1194], ["C", 0.3333, 0.0, 0.1194], ["C", 0.1667, 0.1667, 0.1194], ["C", 0.3333, 0.5, 0.1194], ["C", 0.5, 0.8333, 0.1194], ["C", 0.5, 0.3333, 0.1194], ["C", 0.6667, 0.6667, 0.1194], ["C", 0.8333, 0.0, 0.1194], ["C", 0.6667, 0.1667, 0.1194], ["C", 0.8333, 0.5, 0.1194], ["C", 0.0, 0.8333, 0.1194], ["C", 0.0, 0.3333, 0.1194], ["Si", 0.1667, 0.6667, 0.1591], ["Si", 0.3333, 0.0, 0.1591], ["Si", 0.1667, 0.1667, 0.1591], ["Si", 0.3333, 0.5, 0.1591], ["Si", 0.5, 0.8333, 0.1591], ["Si", 0.5, 0.3333, 0.1591], ["Si", 0.6667, 0.6667, 0.1591], ["Si", 0.8333, 0.0, 0.1591], ["Si", 0.6667, 0.1667, 0.1591], ["Si", 0.8333, 0.5, 0.1591], ["Si", 0.0, 0.8333, 0.1591], ["Si", 0.0, 0.3333, 0.1591], ["C", 1.0, 0.5, 0.1722], ["C", 0.1667, 0.8333, 0.1722], ["C", 0.0, 0.0, 0.1722], ["C", 0.1667, 0.3333, 0.1722], ["C", 0.3333, 0.6667, 0.1722], ["C", 0.3333, 0.1667, 0.1722], ["C", 0.5, 0.5, 0.1722], ["C", 0.6667, 0.8333, 0.1722], ["C", 0.5, 1.0, 0.1722], ["C", 0.6667, 0.3333, 0.1722], ["C", 0.8333, 0.6667, 0.1722], ["C", 0.8333, 0.1667, 0.1722], ["Si", 1.0, 0.5, 0.2121], ["Si", 0.1667, 0.8333, 0.2121], ["Si", 0.0, 0.0, 0.2121], ["Si", 0.1667, 0.3333, 0.2121], ["Si", 0.3333, 0.6667, 0.2121], ["Si", 0.3333, 0.1667, 0.2121], ["Si", 0.5, 0.5, 0.2121], ["Si", 0.6667, 0.8333, 0.2121], ["Si", 0.5, 1.0, 0.2121], ["Si", 0.6667, 0.3333, 0.2121], ["Si", 0.8333, 0.6667, 0.2121], ["Si", 0.8333, 0.1667, 0.2121], ["C", 0.1667, 0.6667, 0.2254], ["C", 0.3333, 0.0, 0.2254], ["C", 0.1667, 0.1667, 0.2254], ["C", 0.3333, 0.5, 0.2254], ["C", 0.5, 0.8333, 0.2254], ["C", 0.5, 0.3333, 0.2254], ["C", 0.6667, 0.6667, 0.2254], ["C", 0.8333, 0.0, 0.2254], ["C", 0.6667, 0.1667, 0.2254], ["C", 0.8333, 0.5, 0.2254], ["C", 0.0, 0.8333, 0.2254], ["C", 0.0, 0.3333, 0.2254], ["H", 0.1667, 0.6667, 0.248], ["H", 0.3333, 0.0, 0.248], ["H", 0.1667, 0.1667, 0.248], ["H", 0.3333, 0.5, 0.248], ["H", 0.5, 0.8333, 0.248], ["H", 0.5, 0.3333, 0.248], ["H", 0.6667, 0.6667, 0.248], ["H", 0.8333, 0.0, 0.248], ["H", 0.6667, 0.1667, 0.248], ["H", 0.8333, 0.5, 0.248], ["H", 0.0, 0.8333, 0.248], ["H", 0.0, 0.3333, 0.248], ["O", 0.4625, 0.2443, 0.7169], ["B", 0.9469, 0.9921, 0.6402], ["B", 0.7331, 0.6306, 0.6368], ["O", 0.3723, 0.6964, 0.6107], ["B", 0.628, 0.2529, 0.6347], ["B", 0.1958, 0.6768, 0.7681], ["O", 0.0791, 0.3176, 0.7439], ["O", 0.2109, 0.7248, 0.6996], ["O", 0.2865, 0.2251, 0.6533], ["B", 0.7486, 0.0024, 0.9537], ["B", 0.531, 0.0236, 0.731], ["O", 0.7447, 0.5267, 0.7659], ["O", 0.0103, 0.1084, 0.901], ["O", 0.4866, 0.9626, 0.6109], ["O", 0.2425, 0.2296, 0.9243], ["O", 0.2995, 0.7487, 0.7479], ["O", 0.1611, 0.8595, 0.7333], ["O", 0.4856, 0.4682, 0.6106], ["O", 0.6851, 0.8695, 0.9668], ["B", 0.0885, 0.9339, 0.9518], ["B", 0.1674, 0.4981, 0.8079], ["O", 0.9095, 0.9978, 0.7911], ["B", 0.5345, 0.1027, 0.8747], ["B", 0.672, 0.8282, 0.639], ["O", 0.0339, 0.4571, 0.818], ["O", 0.2837, 0.9071, 0.6638], ["O", 0.0186, 0.5331, 0.6117], ["Dy", 0.482, 0.3573, 0.9069], ["B", 0.3483, 0.4163, 0.8043], ["O", 0.5032, 0.0619, 0.8473], ["B", 0.9505, 0.2012, 0.7373], ["O", 0.7886, 0.3578, 0.7398], ["O", 0.6118, 0.0433, 0.8883], ["O", 0.7274, 0.0119, 0.9254], ["B", 0.9516, 0.3175, 0.8297], ["O", 0.4047, 0.9501, 0.7159], ["B", 0.987, 0.1092, 0.8095], ["O", 0.3579, 0.7108, 0.9642], ["O", 0.8289, 0.1335, 0.9669], ["O", 0.7997, 0.6525, 0.9663], ["B", 0.746, 0.5849, 0.686], ["O", 0.849, 0.1813, 0.6124], ["Dy", 0.3527, 0.5035, 0.6389], ["B", 0.6797, 0.7492, 0.7147], ["B", 0.2648, 0.8205, 0.7239], ["O", 0.9937, 0.9961, 0.6132], ["O", 0.5346, 0.5154, 0.9655], ["B", 0.05, 0.7661, 0.7497], ["O", 0.1331, 0.4231, 0.8921], ["O", 0.4973, 0.2069, 0.6487], ["O", 0.0413, 0.0369, 0.6626], ["O", 0.0992, 0.1108, 0.8238], ["O", 0.6746, 0.6768, 0.7423], ["O", 0.5449, 0.0642, 0.7574], ["O", 0.6457, 0.0472, 0.713], ["B", 0.174, 0.1338, 0.6708], ["B", 0.768, 0.0298, 0.7171], ["O", 0.375, 0.4461, 0.8814], ["O", 0.4528, 0.5203, 0.7894], ["B", 0.2528, 0.4355, 0.8862], ["O", 0.8404, 0.0972, 0.7531], ["O", 0.1203, 0.6569, 0.6536], ["O", 0.4025, 0.4985, 0.6818], ["B", 0.3723, 0.1953, 0.6365], ["O", 0.326, 0.1928, 0.9668], ["B", 0.7819, 0.6516, 0.7518], ["O", 0.4484, 0.0761, 0.8004], ["O", 0.145, 0.8563, 0.9646], ["O", 0.9418, 0.2061, 0.813], ["B", 0.1629, 0.4034, 0.7211], ["B", 0.1072, 0.0948, 0.9147], ["O", 0.7511, 0.5516, 0.6576], ["O", 0.107, 0.3902, 0.6952], ["O", 0.1764, 0.3565, 0.6123], ["B", 0.5472, 0.1462, 0.7799], ["O", 0.8163, 0.6622, 0.6128], ["B", 0.5952, 0.9684, 0.9123], ["O", 0.7064, 0.2007, 0.6483], ["B", 0.2436, 0.1626, 0.8222], ["B", 0.4113, 0.5678, 0.7052], ["O", 0.3397, 0.1516, 0.6101], ["B", 0.4965, 0.8389, 0.6193], ["B", 0.7261, 0.3933, 0.7619], ["O", 0.6423, 0.6857, 0.6415], ["O", 0.1835, 0.3143, 0.9658], ["B", 0.2035, 0.7678, 0.6728], ["O", 0.6973, 0.3413, 0.9655], ["O", 0.9441, 0.2519, 0.6591], ["O", 0.2377, 0.6082, 0.7876], ["O", 0.6371, 0.8499, 0.6081], ["O", 0.8816, 0.2903, 0.854], ["O", 0.2057, 0.1488, 0.6997], ["O", 0.6436, 0.2901, 0.7815], ["B", 0.2483, 0.2464, 0.9533], ["O", 0.8282, 0.3438, 0.9245], ["O", 0.1466, 0.7948, 0.6117], ["B", 0.8413, 0.2162, 0.6396], ["O", 0.7651, 0.9047, 0.715], ["O", 0.4684, 0.8595, 0.9232], ["O", 0.2384, 0.4306, 0.8176], ["O", 0.4865, 0.9732, 0.9662], ["O", 0.9207, 0.7611, 0.7479], ["O", 0.3403, 0.2841, 0.8081], ["B", 0.7977, 0.9877, 0.7751], ["B", 0.0953, 0.6644, 0.6258], ["O", 0.8062, 0.9399, 0.6477], ["O", 0.8713, 0.3694, 0.6926], ["Dy", 0.9018, 0.2391, 0.8957], ["O", 0.7272, 0.6963, 0.6923], ["O", 0.6604, 0.8882, 0.7762], ["O", 0.5393, 0.8399, 0.6486], ["O", 0.1092, 0.9715, 0.9243], ["O", 0.0152, 0.9898, 0.9673], ["O", 0.9606, 0.4724, 0.9652], ["O", 0.3, 0.0886, 0.8364], ["O", 0.0669, 0.6727, 0.768], ["Dy", 0.5038, 0.0054, 0.6718], ["B", 0.8298, 0.386, 0.9504], ["O", 0.6649, 0.5418, 0.924], ["B", 0.8109, 0.4117, 0.7127], ["B", 0.6704, 0.5724, 0.9511], ["B", 0.4191, 0.0818, 0.8281], ["O", 0.7663, 0.5094, 0.7071], ["O", 0.6679, 0.3301, 0.6111], ["Dy", 0.4801, 0.6862, 0.7627], ["B", 0.4354, 0.8442, 0.9514], ["B", 0.9572, 0.3062, 0.6872], ["O", 0.3057, 0.5006, 0.727], ["B", 0.3388, 0.2017, 0.7089], ["O", 0.5091, 0.197, 0.8883], ["O", 0.5196, 0.7048, 0.7131], ["O", 0.9042, 0.1648, 0.7093]]}, "definitions": "The barrier for holes is the channel's valence edge less the insulator's, and that for electrons is the insulator's conduction edge less the channel's. By our own rule, the glass's valence edge passes over one filled level for every 20 anions, which in oxides usually puts it 0.2 to 0.7 eV under the highest, and with nitrogen can put it further. Its conduction edge passes over up to as many empty levels that are spread over fewer than ten atoms.", "run_times": ["r²SCAN and HSE06 on the channel's crystal in our DFT code (8 atoms): 8 s on 16 vCPUs (Intel Xeon).", "melt, quench and vibrations of the glass with PET-MAD, 6 runs (125 atoms): 2,662 to 3,366 s each on 4 vCPUs (AMD EPYC).", "r²SCAN relaxation of the glass in our DFT code, 6 runs (125 atoms): 590 to 1,026 s each on 16 vCPUs (Intel Xeon).", "levels of the glass in our DFT code, once with HSE06 and twice with dielectric-dependent PBE0, 6 runs (125 atoms): 305 to 611 s each on 16 vCPUs (Intel Xeon).", "melt and quench of the insulator on the channel with PET-MAD, 10 runs (300 atoms): 1,285 to 2,053 s each on 16 vCPUs (AMD EPYC).", "r²SCAN relaxation of the stack in our DFT code, 10 runs (396 atoms): 357 to 697 s each on 16 vCPUs (Intel Xeon)."]}